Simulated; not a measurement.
{"formula": "Pd6As", "space_group": "P4/mmm", "property": "optical response and colour of a metal", "method": {"name": "r²SCAN", "program": "dft", "known_error": "In our tests on 21 metals, its reflectance near 633 nm missed the measured one by 4 percentage points in the median, but by 19 to 28 in copper, TiN and AuAl₂, and in an earlier test by 38 in VN."}, "notes": ["The spectrum is that of independent particles, without local fields or spin–orbit coupling. The free electrons' damping isn't calculated, but taken as 0.1 eV. The transitions between bands are smeared by 0.1 eV, and their lifetimes, which would smooth peaks and dips, are left out.", "A reflectance is a flat surface's at normal incidence, and the colour is that of its mirror reflection in daylight. They and ε are means over polarisations. The film is free-standing and has that mean ε, and the sunlight is AM1.5G. The sphere is far smaller than the wavelength, and a value for a range is a mean over photon energy.", "The lowest plasmon is taken as the first energy at which ε₁ rises through zero with an ε₂ under 2, or under 5 if that zero is sharp."], "caution": "The crystal's structure or ground state is in some doubt; see the notes after the results.", "structure": {"cell": {"a": 3.958, "c": 6.98}, "sites": [["Pd", "1a", 0, 0, 0], ["Pd", "1c", 0.5, 0.5, 0], ["Pd", "4i", 0, 0.5, 0.2871], ["As", "1b", 0, 0, 0.5]], "relaxed_in": "r²SCAN", "starting_structure": "a calculated one from the Alexandria database"}, "values": {"unscreened_plasma_energy_of_free_electrons_eV": 4.71, "least_unscreened_plasma_energy_over_polarisations_eV": 4.23, "polarisation_of_plasmon_and_onset": "across c", "lowest_plasmon_eV": null, "interband_onset_eV": null, "reflectance_percent": {"450 nm": 54, "550 nm": 56, "633 nm": 60, "650 nm": 60}, "permittivity_at_633_nm": {"ε1": -6.0, "ε2": 18}, "interband_ε2": {"0.5 eV": 86, "0.75 eV": 67, "1 eV": 40, "1.25 eV": 25, "1.5 eV": 23, "2 eV": 17, "3 eV": 14, "5 eV": 5.0}, "plasmonic_quality_−ε1/ε2_at_633_nm": 0.33, "colour_CIELAB": {"L*": 80, "a*": 2, "b*": 2, "C*": 3}, "sunlight_absorbed_by_an_opaque_piece_percent": 36, "daylight_through_a_10_nm_film_percent": 26, "width_of_hyperbolic_range_eV": 0.0, "absorption_of_a_small_sphere_in_water_um2_per_um3": {"400 to 700 nm": 17, "700 to 1350 nm": 5.0}, "mean_interband_ε2_from_800_to_2500_nm": 46}, "ground_state": {"method": "r²SCAN", "program": "dft", "energy_above_hull_meV_per_atom": 9, "magnetic_order": "none"}, "notes_on_the_results": {"notes": ["The free electrons' plasma energy is 4.71 eV (4.9 across c and 4.2 along c). The plasmon is given for light polarised across c, where the crystal conducts best. That polarisation's ε₁ first rises through zero at 7.07 eV, but with an ε₂ of 2.8 that is too damped to count as a plasmon. With such a loss a zero counts only if its width is under a fifth of its energy, and this one's width is 2.54 eV. That polarisation has no plasmon up to 24 eV.", "For light polarised across c, the ε₂ of the transitions between bands is already over 1 at 0.3 eV, the lowest energy that is looked at, so no onset is given.", "At 633 nm, depending on the polarisation, it reflects 61% across c and 56% along c, a contrast of 5 points.", "The absorption of a small sphere of it in water has no strong, clear peak between 0.5 and 5 eV, but rises to 98 μm² per μm³ by 5 eV. The sphere's plasmon needs ε₁ near −3.5 and a small ε₂.", "From 6.79 eV to 7.06 eV, ε₁ is negative for one polarisation and positive for another, and that is the widest of several such stretches. But to count as hyperbolic it has to be larger in size than ε₂ in both, and no such range is 0.05 eV wide. Within that stretch it comes nearest at 6.99 eV, where ε is −0.16 + 2.9i across c and 0.18 + 3.4i along c.", "The remaining notes are on the crystal's structure and ground state.", "Learned potentials relaxed some other structures of this formula and put them higher, and DFT didn't calculate them, so one may still be lower."]}, "run_times": {"this_property": ["r²SCAN single point with independent-particle optics (7 atoms, 512 k-points, 127 bands, k·p interpolation between the k-points): 90 s on 4 vCPUs (AMD EPYC)."]}}